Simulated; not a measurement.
{"formula": "Au2SbTe", "space_group": "R3m", "property": "relaxed structure and formation energy", "method": {"name": "r²SCAN", "program": "dft", "known_error": "On compounds other than oxides and halides in our tests, it missed measured formation enthalpies by 0.06 eV per atom and volumes by 1.6% on average. Its competing phases and elements may have used any of our builds. Put on one zero, their energies agreed within 0.13 meV per atom in nine of ten, but about one magnetic run in fifty ended in another state."}, "notes": ["A learned potential took the relaxation's first steps, and DFT finished it. No distortion of lower symmetry was looked for, except any that an order of spins or orbitals brings, so the crystal may be unstable against one.", "The values with spin–orbit coupling rest on a further run, with no atom moved. All the others leave it out.", "The hull is built from a list of measured and predicted phases of these elements, in the same method. Most of those were relaxed by a learned potential and then loosely by DFT, which in a few left the potential's cell as it was.", "In our tests the cohesive energies of 22 transition metals missed by 0.4 eV per atom on average, and a compound carries its elements' errors in proportion.", "The states at the Fermi level are averaged over about 0.1 eV.", "A label such as Au1 counts that element's sites, in the structure's order.", "The formation energy is relative to fcc Au, rhombohedral Sb and trigonal Te.", "Our list of phases has no other structure of this formula, so none was compared."], "structure": {"cell": {"a": 4.165, "c": 19.111}, "sites": [["Au", "3a", 0, 0, 0], ["Au", "3a", 0, 0, 0.2583], ["Sb", "3a", 0, 0, 0.5224], ["Te", "3a", 0, 0, 0.7426]], "relaxed_in": "r²SCAN", "before_relaxation": {"source": "a calculated one from the Alexandria database", "space_group": "R3m", "cell": {"a": 4.198, "c": 19.282}, "sites": [["Au", "3a", 0, 0, 0], ["Au", "3a", 0, 0, 0.2576], ["Sb", "3a", 0, 0, 0.5205], ["Te", "3a", 0, 0, 0.7432]]}}, "values": {"formation_energy_eV_per_atom": -0.025, "energy_above_hull_meV_per_atom": 76, "cohesive_energy_eV_per_atom": 2.94, "band_gap_eV": 0.0, "states_at_fermi_level_per_eV_per_atom": 0.37, "unenhanced_sommerfeld_coefficient_mJ_per_K2_per_mol_of_atoms": 0.88, "density_g_per_cm3": 11.16, "volume_Å3_per_atom": 23.93, "magnetic_order": "none", "formation_energy_with_spin_orbit_eV_per_atom": -0.03, "band_gap_with_spin_orbit_eV": 0.0, "states_at_fermi_level_with_spin_orbit_per_eV_per_atom": 0.38, "dimensions_of_bonding": 3, "is_polar": true, "nearest_neighbours_Å": {"Au–Sb": 2.74, "Au–Au": 2.8, "Au–Te": 2.81}, "neighbours": {"Au1": "3 Au at 2.80 Å and 3 Te at 2.81 Å", "Au2": "3 Sb at 2.74 Å and 3 Au at 2.80 Å", "Sb": "3 Au at 2.74 Å and 3 Te at 3.23 Å", "Te": "3 Au at 2.81 Å and 3 Sb at 3.23 Å"}, "lowest_mixture_of_other_formulas": [{"formula": "AuSbTe", "space_group": "C2/c", "share_of_atoms": 0.75, "formation_energy_eV_per_atom": -0.135, "structure_is_from": "OQMD"}, {"formula": "Au", "share_of_atoms": 0.25}], "energy_above_that_mixture_meV_per_atom": 76}, "notes_on_the_results": {"notes": ["Through its 3 Te, Au1 shares edges with 3 Sb, and corners with 6 Au (Au–Te–Au 96°) and 3 Sb. Through its 3 Te, Sb shares edges with 3 Au, and corners with 3 Au and 6 Sb (Sb–Te–Sb 80°).", "No lower state came from starting with parallel or opposed spins."]}, "run_times": {"relaxation_and_ground_state": ["The learned potential PET-MAD, first guess at the structure, which DFT may not use (4 atoms): 13 s on 4 vCPUs (Intel Xeon).", "r²SCAN single point, 6 runs: from 5 s (4 atoms, 108 k-points, spin-polarised) to 13 s (8 atoms, 196 k-points, spin-polarised, light settings) on 4 vCPUs, summing to 59 s.", "r²SCAN single point, 2 runs (8 atoms, 196 k-points, spin-polarised, light settings): 12 to 25 s each on 16 vCPUs.", "r²SCAN relaxation (4 atoms, 392 k-points, 8 steps): 21 s on 4 vCPUs (AMD EPYC).", "r²SCAN relaxation (4 atoms, 2,560 k-points, 6 steps): 24 s on 16 vCPUs (AMD EPYC).", "r²SCAN single point with band energies (4 atoms, 500 k-points, bands at 264 k-points): 17 s on 4 vCPUs (AMD EPYC).", "r²SCAN single point with density of states (4 atoms, 1,568 k-points): 30 s on 4 vCPUs (Intel Xeon).", "r²SCAN+SOC single point with density of states (4 atoms, 1,568 k-points): 27 s on 16 vCPUs (AMD EPYC).", "Together these used 33 vCPU-minutes."]}}